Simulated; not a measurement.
{"material": "amorphous Si₇₈H₁₆N₆ at 2.285 g/cm³", "family": "covalent amorphous films", "design": {"base": "Si", "second": "N", "second_percent": 6, "third": "H", "third_percent": 16, "fourth": null, "fourth_percent": 0, "packing": 99}, "nominal_atomic_percent": {"H": 16.0, "N": 6.0, "Si": 78.0}, "method": "One cell of this glass, which learned potentials quenched from the melt and DFT then relaxed. One cell's values scatter about the glass's. Springs hindered gas molecules from forming while it was hot, and where there is Si they also hinder any O from bonding to C or H. The density is an input. So fast a quench leaves far more dangling bonds than a real film has, and the composition may really crystallise or unmix. VASP then calculated the cells in r²SCAN+rVV10 at one k-point, without spin. A learned potential proposes how the ions follow a strain or a field, and directions in which it slides are pinned. That can leave one cell's modulus a fifth too high. The moduli are Voigt's averages, an upper bound. Neighbours are counted within 0.4 Å of the sum of their covalent radii but not across four-membered rings, and their means are over the atoms other than hydrogen. The mean bond length averages each kind of bond's median, and leaves out bonds to hydrogen. The formation energy is from the elements' crystals and molecules, with no correction. The electrons' responses are plain r²SCAN's. The spectrum is of independent electrons on a finer mesh, with the empty bands raised by HSE06's shift. The index is at 633 nm, from ε∞ in a finite field, with that spectrum's dispersion.", "check_against_measurements": {"summary": "Against measurements on deposited films, at their measured densities, this method's mean error, and its root-mean-square error in a change, were: Young's modulus 15% high and 31% (9 cases, and 4 with no value); index 31% high and 76% (10 cases, and 7 with no value); dielectric constant κ 4% low and 23% (13 cases, and 1 with no value). Over amorphous materials of all sorts, they were 1% high and 2% for 50 bond lengths, and 1% high and 13% for 53 coordination numbers. The index did no better than predicting no change. No formation energy or thermal conductivity was compared.", "properties": {"Young's modulus": {"bar": "missed, with an error in a change of 31%, against a bar of 22% and 143% for predicting no change", "least_change_taken_as_resolved": "37%"}, "dielectric constant κ": {"bar": "missed, with an error in a change of 23%, against a bar of 15% and 40% for predicting no change", "least_change_taken_as_resolved": "27%"}, "mean bond length": {"bar": "missed, with an error in a change of 2.7% among films, against a bar of 2% and 22% for predicting no change", "least_change_taken_as_resolved": "4%"}, "mean coordination number": {"bar": "missed, with an error in a change of 13% (15% among films), against a bar of 10% and 69% for predicting no change", "least_change_taken_as_resolved": "17%"}}, "failed": {"refractive index": "an error in a change of 76%, against a bar of 3.5% and 18% for predicting no change"}}, "atoms_in_the_cell": {"H": 19, "N": 7, "Si": 91}, "density_g_per_cm3": 2.285, "youngs_modulus_gpa": 98.408, "mean_coordination": 3.918, "mean_bond_length_angstrom": 2.276, "formation_energy_ev_per_atom": 0.145, "pressure_gpa": 2.283, "bulk_modulus_gpa": 67.916, "shear_modulus_gpa": 39.097, "hse06_gap_between_levels_at_gamma_ev": 0.371, "failures": ["It gave no response to a field. Its ε∞ was very uneven or far too large, as a level in the gap can make it, and is left out."], "structure_from_the_learned_potential": {"cubic_cell_side_angstrom": 12.477, "positions_angstrom": {"H": [[2.838, 0.421, 3.025], [3.522, 4.127, 9.561], [3.999, 8.048, 9.044], [1.726, 2.45, 8.952], [0.075, 3.001, 5.105], [3.101, 8.267, 11.987], [6.523, 11.146, 9.644], [2.764, 5.386, 11.304], [2.717, 11.283, 11.11], [2.443, 0.594, 9.542], [4.948, 11.87, 11.295], [12.376, 4.861, 6.138], [3.261, 1.801, 7.235], [1.412, 11.198, 3.891], [0.641, 2.834, 6.87], [1.466, 2.142, 3.582], [1.199, 0.61, 7.082], [2.646, 3.134, 5.536], [4.771, 1.209, 11.642]], "N": [[4.229, 9.795, 1.299], [6.763, 8.57, 8.93], [6.414, 5.22, 6.637], [2.898, 7.362, 1.854], [4.047, 11.029, 8.943], [11.664, 2.954, 2.711], [5.147, 9.326, 10.974]], "Si": [[5.206, 1.559, 4.836], [6.669, 10.377, 4.002], [12.196, 1.719, 11.454], [4.211, 6.189, 2.07], [4.456, 7.767, 6.296], [8.236, 9.057, 9.797], [10.203, 9.407, 4.249], [10.251, 1.132, 0.163], [8.111, 5.723, 10.171], [5.84, 6.874, 0.488], [1.234, 10.191, 2.812], [4.66, 9.029, 4.317], [1.349, 5.328, 3.478], [2.253, 5.463, 8.085], [11.022, 11.697, 1.224], [1.418, 6.447, 1.469], [2.424, 7.718, 8.548], [0.429, 2.825, 8.333], [8.661, 3.849, 11.366], [11.966, 7.741, 1.316], [8.34, 12.154, 7.495], [12.215, 8.549, 3.482], [9.891, 6.703, 0.81], [8.012, 3.25, 2.343], [0.539, 6.13, 6.618], [5.989, 2.45, 8.629], [4.867, 3.866, 10.165], [8.873, 5.357, 2.849], [10.239, 11.547, 3.411], [5.423, 8.033, 9.858], [6.585, 8.544, 7.189], [11.187, 7.37, 7.311], [8.004, 12.157, 3.058], [2.539, 11.594, 9.664], [3.261, 4.163, 2.779], [9.587, 7.359, 10.816], [7.108, 2.789, 0.254], [7.54, 6.569, 6.341], [2.245, 8.824, 6.339], [11.643, 0.401, 4.736], [0.313, 10.161, 6.837], [5.197, 10.883, 10.235], [5.272, 6.76, 4.015], [7.692, 1.038, 9.407], [4.555, 11.482, 7.315], [6.658, 10.796, 6.408], [3.175, 8.969, 2.475], [5.257, 11.009, 2.038], [3.923, 3.498, 4.875], [10.478, 10.433, 11.83], [1.041, 12.129, 5.939], [10.158, 1.052, 6.649], [8.178, 8.743, 3.296], [4.833, 5.413, 5.929], [0.054, 9.321, 12.157], [10.608, 9.446, 6.561], [3.131, 10.987, 5.512], [7.232, 3.768, 7.191], [11.495, 6.975, 9.535], [8.739, 2.669, 5.677], [1.909, 4.791, 12.376], [7.398, 1.739, 4.009], [2.878, 2.871, 0.881], [10.473, 4.581, 0.084], [9.443, 2.557, 9.565], [9.523, 10.422, 8.404], [0.764, 8.437, 10.105], [0.26, 4.964, 9.314], [7.219, 11.618, 0.845], [5.888, 5.938, 10.772], [11.073, 11.512, 9.767], [9.005, 4.513, 8.423], [4.842, 2.614, 12.121], [0.564, 10.506, 9.087], [1.269, 7.284, 4.775], [8.203, 9.825, 12.048], [4.652, 1.285, 7.126], [7.944, 8.013, 1.033], [4.045, 12.304, 3.667], [11.28, 1.291, 9.02], [7.969, 0.813, 11.859], [4.447, 8.713, 12.426], [0.812, 11.265, 0.835], [0.235, 1.593, 2.931], [9.895, 4.539, 4.791], [9.682, 5.818, 6.693], [10.284, 2.923, 1.677], [1.177, 1.118, 0.75], [12.014, 3.96, 4.105], [7.52, 6.732, 4.064], [12.424, 4.05, 11.43]]}}, "structure_relaxed_by_dft": {"cubic_cell_side_angstrom": 12.477, "positions_angstrom": {"H": [[2.789, 0.467, 3.03], [3.469, 4.034, 9.604], [4.069, 8.021, 8.964], [1.719, 2.45, 9.096], [0.073, 3.008, 5.145], [3.103, 8.266, 12.002], [6.554, 11.133, 9.642], [2.789, 5.334, 11.297], [2.714, 11.289, 11.077], [2.485, 0.58, 9.468], [4.995, 11.855, 11.306], [12.382, 4.845, 6.25], [3.262, 1.821, 7.217], [1.407, 11.207, 3.897], [0.76, 2.897, 6.933], [1.464, 2.164, 3.619], [1.157, 0.62, 7.145], [2.669, 3.149, 5.527], [4.746, 1.159, 11.611]], "N": [[4.251, 9.783, 1.327], [6.743, 8.573, 8.925], [6.451, 5.211, 6.609], [2.884, 7.353, 1.859], [4.077, 11.006, 8.93], [11.619, 2.902, 2.762], [5.148, 9.32, 10.974]], "Si": [[5.218, 1.562, 4.845], [6.621, 10.402, 4.008], [12.179, 1.751, 11.498], [4.205, 6.162, 2.008], [4.486, 7.761, 6.348], [8.197, 9.111, 9.81], [10.177, 9.371, 4.255], [10.25, 1.126, 0.183], [8.087, 5.719, 10.152], [5.845, 6.852, 0.471], [1.237, 10.176, 2.835], [4.672, 8.935, 4.341], [1.289, 5.31, 3.411], [2.256, 5.444, 8.119], [11.039, 11.687, 1.236], [1.404, 6.455, 1.414], [2.359, 7.707, 8.468], [0.469, 2.844, 8.387], [8.67, 3.895, 11.427], [11.993, 7.812, 1.256], [8.346, 12.169, 7.495], [12.188, 8.535, 3.467], [9.941, 6.908, 0.537], [7.93, 3.105, 2.352], [0.574, 6.135, 6.62], [5.992, 2.472, 8.629], [4.834, 3.846, 10.169], [8.715, 5.167, 2.936], [10.292, 11.511, 3.435], [5.398, 8.027, 9.849], [6.624, 8.549, 7.172], [11.205, 7.371, 7.268], [8.057, 12.106, 3.048], [2.552, 11.58, 9.62], [3.236, 4.164, 2.768], [9.581, 7.377, 10.702], [7.075, 2.787, 0.233], [7.559, 6.577, 6.308], [2.283, 8.864, 6.165], [11.676, 0.365, 4.77], [0.314, 10.119, 6.813], [5.222, 10.876, 10.229], [5.269, 6.703, 3.944], [7.713, 1.074, 9.4], [4.582, 11.495, 7.308], [6.683, 10.804, 6.408], [3.192, 8.949, 2.505], [5.247, 11.051, 2.035], [3.949, 3.532, 4.865], [10.47, 10.477, 11.799], [1.055, 12.133, 6.004], [10.177, 1.036, 6.64], [8.138, 8.787, 3.293], [4.848, 5.438, 5.944], [0.07, 9.403, 12.123], [10.591, 9.447, 6.566], [3.132, 11.061, 5.512], [7.254, 3.767, 7.193], [11.506, 7.005, 9.483], [8.749, 2.646, 5.702], [1.92, 4.765, 12.372], [7.423, 1.642, 4.062], [2.879, 2.843, 0.886], [10.418, 4.662, 0.261], [9.46, 2.601, 9.625], [9.522, 10.423, 8.407], [0.792, 8.459, 10.103], [0.237, 4.977, 9.388], [7.236, 11.64, 0.837], [5.853, 5.929, 10.745], [11.087, 11.565, 9.745], [9.015, 4.519, 8.43], [4.829, 2.562, 12.103], [0.56, 10.507, 9.055], [1.25, 7.247, 4.732], [8.185, 9.825, 12.06], [4.654, 1.295, 7.135], [7.938, 8.016, 1.059], [4.02, 12.36, 3.647], [11.241, 1.326, 8.911], [7.976, 0.819, 11.838], [4.451, 8.713, 12.442], [0.842, 11.287, 0.861], [0.243, 1.573, 2.978], [9.893, 4.508, 4.823], [9.687, 5.821, 6.694], [10.239, 2.898, 1.729], [1.159, 1.13, 0.785], [11.993, 3.943, 4.121], [7.511, 6.76, 4.023], [12.358, 4.09, 11.513]]}}, "run_times": ["melt and quenches on learned NEPs in LAMMPS, and an anneal on PET-MAD-S 1.6, 6 runs (110 to 117 atoms): 2,307 to 2,559 s each on 4 vCPUs (Intel Xeon).", "r²SCAN+rVV10 relaxation in VASP, 6 runs (110 to 117 atoms): 421 to 1,848 s each on 16 vCPUs (AMD EPYC).", "r²SCAN response to a field in VASP, 2 runs (110 to 117 atoms): 1,218 to 2,820 s each on 16 vCPUs (AMD EPYC, Intel Xeon).", "r²SCAN+rVV10 force constants in VASP, 2 runs (110 to 117 atoms): 552 to 840 s each on 16 vCPUs (AMD EPYC, Intel Xeon).", "r²SCAN+rVV10 elastic constants in VASP, 6 runs (110 to 117 atoms): 909 to 1,994 s each on 16 vCPUs (AMD EPYC, Intel Xeon).", "HSE06 levels in VASP, 4 runs (110 to 117 atoms): 107 to 155 s each on 16 vCPUs (AMD EPYC, Intel Xeon).", "r²SCAN optical spectrum in VASP, 4 runs (110 to 117 atoms): 605 to 855 s each on 16 vCPUs (AMD EPYC).", "r²SCAN response to a field in VASP, with no result, 2 runs: 103 to 109 s each on 16 vCPUs (AMD EPYC)."]}